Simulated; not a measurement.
{"formula": "V2O5", "space_group": "C2/m", "property": "point defect", "of": {"defect": "Cl on O's site", "site": ["O", "4i", 0.1467, 0, 0.4811]}, "method": {"name": "HSE06 supercell at one k-point, with the atoms held where r²SCAN+rVV10 left them after a search in PBEsol, and corrected for its size", "program": "VASP 6.6.1, with our DFT code for the band gap and the permittivities, and pydefect 0.10.1 for the correction", "known_error": "Twenty donors' levels were 0.13 eV from measured ones on average, but the eight deeper than 0.1 eV were 0.3 off and the worst 1.2."}, "notes": ["Charges from +1 to −1 were calculated, in a supercell of 70 atoms whose images lie 10.4 Å apart. There, at one mean-value k-point, away from Γ, VASP relaxed nine defect structures with PBEsol, and then, with r²SCAN+rVV10, the best at each charge that the defect held. A relaxation stops, often at its first step in the second functional, once it is predicted to gain under 4 meV more in the first or 8 meV in the second, and that gain is counted. One that runs out of steps may have up to 50 meV left. The size correction (after Kumagai and Oba) uses a static permittivity of 5 to 25 by axis. Of three sites it is on the one that is lowest at a charge of +1, by 1.16 and 1.21 eV in PBEsol. Its other charges were started only there, and on another site its levels may differ.", "Only the nearest neighbours are listed, so longer bonds may be left out.", "In such a compound of V, HSE06's gap may be too wide as well as too narrow, and the levels' depths err with it.", "The remaining notes are on the crystal's structure and ground state.", "The gap in r²SCAN+rVV10 is typically 20 to 30% too narrow, by our tests."], "caution": "Some of these results are doubtful; see the notes after them.", "structure": {"cell": {"a": 11.509, "b": 3.539, "c": 4.241, "beta": 90.38}, "sites": [["V", "4i", 0.1483, 0, 0.1091], ["O", "2a", 0, 0, 0], ["O", "4i", 0.1467, 0, 0.4811], ["O", "4i", 0.3186, 0, 0.9988]], "relaxed_in": "r²SCAN+rVV10", "starting_structure": "a calculated one from the Materials Project"}, "values": {"host_band_gap_eV": 3.14, "stable_charges": [1, 0], "further_charges_may_be_stable": true, "transition_levels": [{"charges": "+1/0", "above_valence_band_eV": 2.37, "below_conduction_band_eV": 0.77}]}, "ground_state": {"method": "r²SCAN+rVV10", "program": "our DFT code", "energy_above_hull_meV_per_atom": 15, "magnetic_order": "none"}, "notes_on_the_results": {"notes": ["VASP then ran HSE06 on two of the defect's structures and on the perfect cell, with the atoms held. Those are the states that were stable in r²SCAN or might become so, and the hybrid hasn't tested any other charge. The valence-band top is the perfect cell's highest level, moved by r²SCAN's step from its k-point to the true top, and the gap of 3.1 eV is HSE06's by our DFT code.", "As the Fermi level rises through the gap, the defect's charge goes from +1 to 0. (+1/0) lies 2.37 eV above the valence-band top and 0.77 eV below the conduction-band bottom. No negative state was found to be stable in the gap (but no starting structure put a second electron into the first one's distortion).", "Counting from the valence-band top, the study from r²SCAN+rVV10's energies, in the same gap, has (+1/0) at 2.67 eV. That study's energy at a charge of 0 isn't plain r²SCAN's, whose self-interaction tends to spread a carrier. The trapped electron's energy is taken from its orbital, as calculated in the same structure without that carrier.", "At a charge of +1, it has 1 V at 2.13 Å, where O had 1 V at 1.58 Å. At a charge of 0, with one unpaired electron and 72% of the atoms' spin on two V, it has 1 V at 2.13 Å, where O had 1 V at 1.58 Å.", "At a charge of 0, HSE06 leaves a force of 1.4 eV/Å, net of any in the perfect cell, on an atom, so that state might gain up to some tenths of an eV by relaxing. With self-interaction taken out, the study in r²SCAN traps an electron 0.47 eV from the conduction-band bottom, at a charge of 0. Methods can differ by half an eV or more on such a carrier, even on one structure.", "At a charge of −1 the extra electrons spread widely from each of the search's usual starting structures that settled in PBEsol, whose conduction band lies too low. So three distorted starting structures were relaxed again at a k-point where that band lies 0.13 eV higher. None gave a settled structure with those electrons localised in the gap. A DX centre isn't ruled out.", "The remaining notes are on the crystal's structure and ground state.", "The crystal's relaxation began in space group P-1 with 14 atoms in the primitive cell, and ended within 0.03 Å of the higher symmetry of space group C2/m.", "The crystal lies 15 meV per atom above another structure of this formula, one from our own calculations in space group P4/n."]}, "run_times": {"this_property": ["Our DFT code, r²SCAN single point, 2 runs (7 atoms): 4 s (120 k-points) and 8 s (480 k-points) on 4 vCPUs (AMD EPYC).", "Our DFT code, r²SCAN single point with band energies, 3 runs (7 atoms): from 4 s (192 k-points, bands at 4 k-points) to 7 s (120 k-points, bands at 165 k-points) on 4 vCPUs, summing to 16 s.", "Our DFT code, HSE06 single point with band energies (7 atoms, 120 k-points, bands at 3 k-points): 30 s on 16 vCPUs (AMD EPYC).", "Our DFT code, r²SCAN DFPT Γ-point phonons, permittivity and Born charges with their ground state (7 atoms, 200 k-points, further k-points of its own for the field's response): 40 s on 4 vCPUs (Intel Xeon 6975P-C).", "pydefect, finite-size charge corrections, 12 runs: 2 to 4 s each on 4 vCPUs (AMD EPYC), summing to 33 s.", "Its runs, timed or not, include those on the perfect crystal, and the semilocal search for the defect's structures."]}}